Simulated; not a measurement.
{"material": "amorphous Ti₅₉Ba₂₄Ta₁₇ oxide", "family": "optical oxide films and glasses", "design": {"base": "Ti", "second": "Ta", "second_percent": 17, "third": "Ba", "third_percent": 24, "fourth": null, "fourth_percent": 0}, "nominal_atomic_percent": {"Ba": 8.44, "O": 64.85, "Ta": 5.98, "Ti": 20.74}, "method": "One cell of this glass, which learned potentials quenched from the melt and DFT then relaxed. One cell's values scatter about the glass's. Springs kept the hot anions from pairing. So fast a quench leaves more disorder than a real glass has, and the composition may really crystallise or unmix. VASP then calculated the cells in r²SCAN+rVV10 at one k-point, without spin. A cell counts as relaxed if no force is over 0.15 eV/Å. A learned potential proposes how the ions follow a strain or a field, and directions in which it slides are pinned. That can leave one cell's modulus a fifth too high. The moduli are Voigt's averages, an upper bound. Neighbours are counted within 1.32 times the cation's usual distance to its three nearest anions, and their means are over the cations. The mean bond length averages each kind of bond's median. The formation energy is from the elements' crystals and molecules, whose runs had their own cutoff and k-meshes, with no correction. The electrons' responses are plain r²SCAN's. The spectrum is of independent electrons on a finer mesh, with the empty bands raised by HSE06's shift. Tauc's line is fitted where α is 30,000 to 200,000 per cm, and no gap is given where it ends well below the cells' lowest transitions. The index is at 633 nm, from ε∞ in a finite field, with that spectrum's dispersion.", "check_against_measurements": {"summary": "Against measurements on dense films and bulk glasses of oxides and oxynitrides, this method's mean error, and its root-mean-square error in a change, were: density 1% low and 5% (45 cases); Young's modulus 18% low and 21% (29 cases); index 1% high and 3% (34 cases); dielectric constant κ 3% low and 37% (76 cases); Tauc gap 13% low and 23% (31 cases, and 1 with no value). Over amorphous materials of all sorts, they were 1% high and 2% for 50 bond lengths, and 1% high and 13% for 53 coordination numbers. No formation energy or thermal conductivity was compared.", "properties": {"density": {"bar": "met", "least_change_taken_as_resolved": "12%"}, "Young's modulus": {"bar": "missed, with an error in a change of 21% (23% among films), against a bar of 11% and 64% for predicting no change", "least_change_taken_as_resolved": "26%"}, "refractive index": {"bar": "missed, with an error in a change of 4.1% among films, against a bar of 3.5% and 19% for predicting no change", "least_change_taken_as_resolved": "7%"}, "dielectric constant κ": {"bar": "missed, with an error in a change of 37% (45% among films), against a bar of 15% and 90% for predicting no change", "least_change_taken_as_resolved": "57%"}, "Tauc gap": {"bar": "missed, with an error in a change of 23%, against a bar of 9% and 39% for predicting no change", "least_change_taken_as_resolved": "26%"}, "mean bond length": {"bar": "missed, with an error in a change of 2.7% among films, against a bar of 2% and 22% for predicting no change", "least_change_taken_as_resolved": "4%"}, "mean coordination number": {"bar": "missed, with an error in a change of 13% (15% among films), against a bar of 10% and 69% for predicting no change", "least_change_taken_as_resolved": "17%"}}}, "atoms_in_the_cell": {"Ba": 9, "O": 66, "Ta": 6, "Ti": 21}, "density_g_per_cm3": 5.225, "youngs_modulus_gpa": 97.334, "mean_coordination": 6.278, "mean_bond_length_angstrom": 2.24, "formation_energy_ev_per_atom": -3.333, "bulk_modulus_gpa": 87.182, "shear_modulus_gpa": 37.04, "failures": [], "structure_from_the_learned_potential": {"cubic_cell_side_angstrom": 11.188, "positions_angstrom": {"Ba": [[0.794, 9.962, 4.471], [7.449, 3.999, 9.224], [3.226, 2.154, 10.559], [8.421, 0.613, 6.483], [2.075, 2.457, 3.269], [9.575, 3.175, 2.076], [2.493, 8.623, 11.117], [9.086, 7.928, 0.344], [6.474, 4.042, 4.656]], "O": [[8.632, 3.41, 6.09], [5.506, 10.468, 5.034], [1.691, 9.379, 8.198], [10.629, 0.656, 2.649], [7.174, 8.27, 9.409], [10.377, 4.686, 4.243], [0.865, 7.289, 3.319], [6.034, 9.787, 7.458], [5.663, 5.799, 2.751], [0.329, 2.306, 5.472], [11.153, 11.108, 6.982], [8.578, 6.182, 7.824], [5.721, 6.881, 6.673], [6.419, 8.026, 1.212], [9.118, 10.021, 4.231], [2.434, 5.154, 3.508], [4.308, 7.622, 4.517], [0.405, 10.028, 10.453], [6.998, 10.547, 2.353], [6.069, 6.108, 9.0], [4.423, 11.02, 8.955], [5.801, 3.027, 0.02], [10.54, 2.621, 7.685], [8.851, 7.364, 2.921], [3.811, 9.23, 6.498], [1.694, 6.25, 0.184], [10.35, 8.436, 8.088], [6.976, 10.723, 10.523], [3.018, 5.866, 6.804], [0.955, 1.341, 9.06], [3.909, 3.999, 1.431], [0.856, 4.031, 9.615], [3.906, 7.533, 8.608], [8.762, 1.865, 9.386], [1.816, 7.787, 5.575], [4.581, 9.498, 2.332], [3.303, 7.157, 2.3], [8.293, 1.423, 3.861], [5.015, 0.474, 0.854], [2.2, 3.231, 7.325], [1.239, 6.752, 8.402], [1.807, 0.895, 1.03], [3.982, 3.145, 4.953], [5.392, 1.632, 3.141], [9.883, 3.892, 10.779], [5.145, 4.004, 7.362], [7.984, 1.381, 1.077], [0.874, 9.515, 1.889], [6.887, 3.598, 2.183], [7.634, 8.414, 6.233], [10.383, 6.333, 9.962], [11.092, 5.11, 7.102], [9.969, 7.399, 5.114], [3.061, 0.13, 3.888], [6.596, 8.182, 4.009], [9.381, 10.418, 0.874], [1.235, 4.093, 1.265], [5.377, 1.353, 6.825], [10.463, 1.319, 11.132], [3.334, 4.862, 9.148], [5.009, 8.961, 10.649], [4.484, 6.192, 0.263], [2.839, 0.892, 6.804], [9.361, 10.613, 9.172], [7.01, 5.687, 0.162], [10.384, 5.797, 1.58]], "Ta": [[10.614, 2.52, 9.642], [3.959, 2.682, 6.658], [5.609, 8.615, 5.667], [2.489, 7.926, 7.369], [10.444, 6.4, 3.46], [0.283, 11.026, 1.048]], "Ti": [[2.745, 5.37, 1.541], [5.253, 7.536, 2.712], [0.895, 1.498, 7.154], [8.719, 0.119, 2.815], [7.224, 7.305, 7.828], [4.714, 11.125, 3.456], [5.838, 7.034, 10.714], [8.751, 0.344, 10.658], [0.226, 5.163, 0.083], [5.916, 9.847, 9.345], [5.781, 4.645, 1.147], [2.571, 6.847, 4.049], [10.356, 3.732, 6.019], [5.866, 9.992, 1.073], [4.376, 10.969, 7.156], [10.463, 6.634, 8.221], [8.517, 8.342, 4.512], [1.753, 4.884, 8.174], [6.249, 1.84, 1.443], [4.447, 5.773, 8.004], [11.076, 10.035, 8.673]]}}, "structure_relaxed_by_dft": {"cubic_cell_side_angstrom": 11.168, "positions_angstrom": {"Ba": [[0.848, 9.999, 4.46], [7.422, 3.97, 9.104], [3.21, 2.21, 10.512], [8.391, 0.548, 6.487], [1.959, 2.481, 3.269], [9.587, 3.142, 2.073], [2.521, 8.571, 11.061], [9.05, 7.9, 0.33], [6.479, 3.842, 4.59]], "O": [[8.555, 3.384, 6.159], [5.541, 10.431, 4.875], [1.695, 9.409, 8.166], [10.671, 0.635, 2.647], [7.145, 8.302, 9.376], [10.275, 4.656, 4.245], [0.82, 7.303, 3.337], [5.976, 9.857, 7.451], [5.598, 5.708, 2.739], [0.268, 2.313, 5.472], [11.1, 11.101, 6.973], [8.556, 6.187, 7.807], [5.7, 6.934, 6.673], [6.416, 7.924, 1.223], [9.207, 10.005, 4.299], [2.346, 5.145, 3.503], [4.284, 7.615, 4.518], [0.427, 9.998, 10.423], [7.199, 10.29, 2.345], [6.061, 6.113, 8.964], [4.349, 11.008, 9.015], [5.762, 2.982, 0.011], [10.482, 2.622, 7.694], [8.904, 7.475, 2.889], [3.793, 9.263, 6.465], [1.67, 6.242, 0.213], [10.342, 8.436, 8.027], [6.931, 10.744, 10.55], [3.007, 5.878, 6.759], [0.953, 1.347, 9.04], [3.871, 3.983, 1.427], [0.869, 4.023, 9.608], [3.892, 7.535, 8.58], [8.723, 1.846, 9.419], [1.789, 7.806, 5.558], [4.659, 9.397, 2.366], [3.277, 7.125, 2.314], [8.323, 1.382, 3.863], [5.051, 0.394, 1.164], [2.16, 3.255, 7.289], [1.247, 6.761, 8.37], [1.808, 0.963, 0.98], [3.926, 3.135, 4.896], [5.546, 1.685, 3.2], [9.847, 3.909, 10.749], [5.133, 4.017, 7.3], [7.98, 1.317, 1.125], [1.029, 9.538, 1.887], [6.945, 3.615, 2.11], [7.602, 8.51, 6.251], [10.387, 6.35, 9.932], [11.057, 5.097, 7.103], [9.841, 7.288, 5.153], [3.091, 0.216, 3.792], [6.611, 8.035, 4.041], [9.449, 10.393, 0.859], [1.195, 4.06, 1.247], [5.307, 1.348, 6.827], [10.454, 1.329, 11.119], [3.339, 4.882, 9.105], [5.028, 8.934, 10.656], [4.451, 6.174, 0.243], [2.777, 0.913, 6.777], [9.329, 10.559, 9.169], [6.975, 5.651, 0.13], [10.333, 5.772, 1.584]], "Ta": [[10.598, 2.533, 9.633], [3.91, 2.705, 6.615], [5.592, 8.676, 5.63], [2.479, 7.946, 7.339], [10.395, 6.39, 3.457], [0.337, 10.993, 1.016]], "Ti": [[2.715, 5.357, 1.556], [5.251, 7.466, 2.758], [0.866, 1.512, 7.144], [8.793, 0.067, 2.838], [7.213, 7.334, 7.797], [4.723, 0.011, 3.297], [5.811, 7.002, 10.675], [8.744, 0.344, 10.644], [0.207, 5.145, 0.084], [5.892, 9.861, 9.351], [5.753, 4.627, 1.119], [2.548, 6.841, 4.054], [10.276, 3.731, 6.024], [5.967, 9.854, 1.13], [4.299, 10.975, 7.216], [10.432, 6.634, 8.185], [8.503, 8.344, 4.524], [1.755, 4.908, 8.16], [6.284, 1.871, 1.461], [4.461, 5.79, 7.928], [11.051, 10.023, 8.64]]}}, "run_times": ["melt and quench on the learned potential PET-MAD-S 1.6 (with VASP's single points, to correct its pressure), 6 runs (100 to 102 atoms): 7,767 to 17,273 s each on 4 vCPUs (AMD EPYC).", "r²SCAN+rVV10 relaxation in VASP, 6 runs (100 to 102 atoms): 621 to 5,609 s each on 16 vCPUs (AMD EPYC, Intel Xeon).", "r²SCAN response to a field in VASP, 4 runs (100 to 102 atoms): 2,264 to 4,719 s each on 16 vCPUs (AMD EPYC).", "r²SCAN+rVV10 force constants in VASP, 4 runs (100 to 102 atoms): 715 to 2,508 s each on 16 vCPUs (AMD EPYC, Intel Xeon).", "r²SCAN+rVV10 elastic constants in VASP, 6 runs (100 to 102 atoms): 1,323 to 3,444 s each on 16 vCPUs (AMD EPYC, Intel Xeon).", "HSE06 levels in VASP, 4 runs (100 to 102 atoms): 321 to 469 s each on 16 vCPUs (AMD EPYC, Intel Xeon).", "r²SCAN optical spectrum in VASP, 4 runs (100 to 102 atoms): 921 to 1,343 s each on 16 vCPUs (AMD EPYC, Intel Xeon)."]}